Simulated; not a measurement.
{"formula": "LaLuO3", "space_group": "Pnma", "property": "Seebeck coefficient against doping and temperature", "of": {"carriers": "holes"}, "method": {"name": "Boltzmann equation at a constant relaxation time, on r²SCAN's bands with spin–orbit coupling", "program": "The DFT code and BoltzTraP2 26.3.1", "known_error": "In our only tests with gaps over 1 eV in r²SCAN, on three oxides and TiCoSb, whose gaps reach 2.2 eV, it fell short of all 14 measured coefficients, typically by a third. Our checks add no k-points between the lines that a note describes, so a value can occasionally be off by several times what they show, above all where many bands cross near an edge, as in a supercell."}, "notes": ["r²SCAN puts lutetium's filled 4f level too high, which may make the holes too heavy. In our tests on 66 wide-gap oxides of Lu, their conductivity mass in r²SCAN was typically 1.5 times that on HSE06's bands, and in 20 it was over twice that.", "Each mass is that of one parabolic band with as many holes and the same conductivity or Seebeck coefficient.", "The values without an axis are for grains of all orientations side by side.", "While one sign of carrier conducts, the coefficient depends on how the relaxation time changes with energy, and not on its length. The second set of values has scattering in proportion to the density of states, which in doped crystals missed measurements by more, nearly always falling short, and sometimes had the wrong sign.", "Doping only moves the Fermi level in the static crystal's bands, which is crude at 10²¹ per cm³. Phonon drag and polarons are left out, and whether the crystal can be so doped or so heated isn't calculated.", "The remaining notes are on the crystal's structure and ground state.", "The gap in r²SCAN is typically 20 to 30% too narrow, by our tests."], "caution": "Some of these results are doubtful; see the notes after them.", "values": {"net_doping_per_cm3": [1e+18, 1e+19, 1e+20, 1e+21], "seebeck_coefficient_microvolt_per_K": {"300 K": [689, 492, 306, 154], "600 K": [807, 609, 412, 222], "900 K": [850, 652, 453, 257]}, "seebeck_coefficient_with_scattering_by_density_of_states_microvolt_per_K": {"300 K": [553, 356, 172, 65], "600 K": [701, 503, 308, 138], "900 K": [774, 575, 378, 190]}, "seebeck_coefficient_by_axis_microvolt_per_K": {"a": {"300 K": [682, 486, 298, 147], "600 K": [800, 602, 405, 216], "900 K": [844, 645, 447, 251]}, "b": {"300 K": [678, 482, 297, 156], "600 K": [813, 614, 418, 230], "900 K": [861, 662, 464, 269]}, "c": {"300 K": [708, 511, 324, 163], "600 K": [814, 616, 418, 225], "900 K": [851, 653, 454, 257]}}, "conductivity_over_relaxation_time_1e18_per_ohm_m_s": {"300 K": [0.0092, 0.092, 0.89, 7.8], "600 K": [0.0067, 0.067, 0.67, 6.2], "900 K": [0.0051, 0.051, 0.51, 4.8]}, "conductivity_over_relaxation_time_by_axis_1e18_per_ohm_m_s": {"a": {"300 K": [0.013, 0.13, 1.3, 11], "600 K": [0.0093, 0.092, 0.92, 8.4], "900 K": [0.0068, 0.068, 0.68, 6.4]}, "b": {"300 K": [0.0063, 0.062, 0.59, 4.9], "600 K": [0.0045, 0.045, 0.44, 4.2], "900 K": [0.0035, 0.035, 0.35, 3.4]}, "c": {"300 K": [0.0079, 0.079, 0.78, 7.5], "600 K": [0.0064, 0.064, 0.64, 6.1], "900 K": [0.005, 0.05, 0.5, 4.7]}}, "fermi_level_below_the_valence_band_top_eV": {"300 K": [-0.13, -0.07, 0.0, 0.07], "600 K": [-0.34, -0.22, -0.1, 0.03], "900 K": [-0.58, -0.4, -0.22, -0.04]}, "conductivity_mass_in_electron_masses": {"300 K": [3.1, 3.1, 3.2, 3.6], "600 K": [4.2, 4.2, 4.2, 4.5], "900 K": [5.5, 5.5, 5.5, 5.8]}, "seebeck_mass_in_electron_masses": {"300 K": [4.5, 4.6, 4.9, 6.3], "600 K": [5.7, 5.7, 5.7, 5.8], "900 K": [5.3, 5.3, 5.3, 5.2]}, "highest_power_factor_over_relaxation_time_1e10_W_per_m_K2_s": {"300 K": 18, "600 K": 31, "900 K": 32}, "doping_at_that_power_factor_per_cm3": {"300 K": 1e+21, "600 K": 1e+21, "900 K": 1e+21}, "seebeck_coefficient_at_that_power_factor_microvolt_per_K": {"300 K": 154, "600 K": 222, "900 K": 257}, "gap_of_these_bands_eV": 4.44}, "structure": {"cell": {"a": 6.009, "b": 8.373, "c": 5.818}, "sites": [["La", "4c", 0.0491, 0.25, 0.4856], ["Lu", "4a", 0, 0, 0], ["O", "4c", 0.4498, 0.25, 0.62], ["O", "8d", 0.1963, 0.5637, 0.6947]], "relaxed_in": "r²SCAN", "starting_structure": "a calculated one from the Materials Project"}, "ground_state": {"method": "r²SCAN", "program": "dft", "energy_above_hull_meV_per_atom": 0, "magnetic_order": "none"}, "notes_on_the_results": {"notes": ["The bands have a gap of 4.44 eV, against a gap of 4.65 eV without spin–orbit coupling. r²SCAN puts empty f bands too low and filled ones too high, so these results would be unreliable if the narrow f bands of La lay near a band edge, which this calculation doesn't tell.", "Within 0.3 eV of their top, the valence bands have maxima at Γ (one valley), at the zone-boundary point k = (0, 0.5, 0) (one valley, 0.06 eV lower), at the zone-boundary point k = (0.5, 0, 0.5) (one valley, 0.11 eV lower), at Γ (one valley, 0.12 eV lower) and further off at other points. Here k is in the reciprocal axes of the conventional cell. Valleys with a barrier of under 15 meV between them count as one. Where two bands cross, the interpolation can make the crossing look like a valley.", "The sums count the calculated bands' states within 1.2 eV of the band edges, with BoltzTraP2's limit on the Fermi function's argument (fd._FD_XMAX) set to 60. For the second set, our script finds the mean squared velocity at each energy in bins of 0.005 meV, on up to eight randomly shifted k-meshes.", "BoltzTraP2 interpolated the bands from 216 k-points that symmetry leaves distinct, and misses further points near the edges by about 1 meV. The crystal's lattice planes lie up to 8.4 Å apart, so each k-point near a band edge was put on a line of 16 across the zone, at right angles to those planes. As a check, the sums were repeated with lines of half as many, and with a Fourier series that is smoother from one line to the next, each time with other random shifts. That changes the given tables of Seebeck coefficients and conductivities by 2% or less, with a coefficient's size taken as at least 86 μV/K and at most 500.", "The highest power factor is sought among the dopings of 10¹⁷ to 10²¹ per cm³ that give the coefficient the carriers' own sign, and leave the Fermi level within 0.5 eV of the gap. At 300, 600 and 900 K it is still rising at one of those limits."]}, "run_times": {"this_property": ["r²SCAN+SOC single point with band energies, 3 runs (20 atoms, 36 k-points): from 34 s (bands at 36 k-points) to 3.4 min (bands at 156 k-points) on 16 vCPUs, summing to 4.7 min.", "BoltzTraP2, band interpolation and Boltzmann transport, 3 runs (20 atoms, 41 bands): from 46 s (216 irreducible k-points) to 54 s (114 irreducible k-points) on 4 vCPUs (AMD EPYC), summing to 2.5 min.", "BoltzTraP2, band interpolation and search for valleys (20 atoms, 41 bands, 66 irreducible k-points): 3 s on 4 vCPUs (AMD EPYC).", "Together these used 86 vCPU-minutes."]}}